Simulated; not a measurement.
{"formula": "Ti6Ir5Cu", "space_group": "Cmmm", "property": "optical response and colour of a metal", "method": {"name": "r²SCAN", "program": "dft", "known_error": "In our tests on 21 metals, its reflectance near 633 nm missed the measured one by 4 percentage points in the median, but by 19 to 28 in copper, TiN and AuAl₂, and in an earlier test by 38 in VN."}, "notes": ["The spectrum is that of independent particles, without local fields or spin–orbit coupling. The free electrons' damping isn't calculated, but taken as 0.1 eV. The transitions between bands are smeared by 0.1 eV, and their lifetimes, which would smooth peaks and dips, are left out.", "A reflectance is a flat surface's at normal incidence, and the colour is that of its mirror reflection in daylight. They and ε are means over polarisations. The film is free-standing and has that mean ε, and the sunlight is AM1.5G. The sphere is far smaller than the wavelength, and a value for a range is a mean over photon energy. The dip is the lowest clear local minimum from 390 to 750 nm, and its place is only rough.", "The lowest plasmon is taken as the first energy at which ε₁ rises through zero with an ε₂ under 2, or under 5 if that zero is sharp. The strongest peak of energy loss can lie far higher. Over 8 eV ε₁ often grazes zero, so the plasmon can be many eV wide, and another zero could have counted. Its energy hasn't been tested against measurement."], "structure": {"cell": {"a": 4.165, "b": 12.491, "c": 6.8}, "sites": [["Ti", "4k", 0, 0, 0.2536], ["Ti", "8n", 0, 0.3341, 0.2502], ["Ir", "2b", 0.5, 0, 0], ["Ir", "4i", 0, 0.168, 0], ["Ir", "4j", 0, 0.1636, 0.5], ["Cu", "2c", 0.5, 0, 0.5]], "relaxed_in": "r²SCAN", "starting_structure": "a calculated one from the Alexandria database"}, "values": {"unscreened_plasma_energy_of_free_electrons_eV": 4.19, "least_unscreened_plasma_energy_over_polarisations_eV": 3.68, "polarisation_of_plasmon_and_onset": "along c", "lowest_plasmon_eV": 13.61, "interband_onset_eV": null, "reflectance_percent": {"450 nm": 49, "550 nm": 49, "633 nm": 53, "650 nm": 54}, "permittivity_at_633_nm": {"ε1": 4.3, "ε2": 20}, "dip_in_reflectance": {"wavelength_nm": 470, "reflectance_percent": 48}, "interband_ε2": {"0.5 eV": 60, "0.75 eV": 41, "1 eV": 30, "1.25 eV": 32, "1.5 eV": 27, "2 eV": 20, "3 eV": 21, "5 eV": 14}, "colour_CIELAB": {"L*": 76, "a*": 2, "b*": 1, "C*": 2}, "sunlight_absorbed_by_an_opaque_piece_percent": 43, "daylight_through_a_10_nm_film_percent": 21, "width_of_hyperbolic_range_eV": 0.0, "absorption_of_a_small_sphere_in_water_um2_per_um3": {"400 to 700 nm": 11, "700 to 1350 nm": 4.7}, "mean_interband_ε2_from_800_to_2500_nm": 36}, "ground_state": {"method": "r²SCAN", "program": "dft", "energy_above_hull_meV_per_atom": 22, "magnetic_order": "none"}, "notes_on_the_results": {"notes": ["The free electrons' plasma energy is 4.19 eV (3.7 along a, 3.7 along b and 5.0 along c). The plasmon is given for light polarised along c, where the crystal conducts best. That polarisation's ε₁ first rises through zero at 2.15 eV, but with an ε₂ of 12 that is too damped to count as a plasmon. The lowest zero that is sharp, or has little loss, is the plasmon at 13.61 eV.", "For light polarised along c, the ε₂ of the transitions between bands is already over 1 at 0.3 eV, the lowest energy that is looked at, so no onset is given. A clear window, in which it stays under 1 just above the plasmon, is looked for only where the plasmon lies under 5 eV.", "At 633 nm, by axis, ε is 8.6 + 23i along a, 8.5 + 23i along b and −4.2 + 14i along c. Depending on the polarisation, it reflects 52% along a, 51% along b and 55% along c, a contrast of 4 points.", "The absorption of a small sphere of it in water has no strong, clear peak between 0.5 and 5 eV, but rises to 37 μm² per μm³ by 5 eV. The sphere's plasmon needs ε₁ near −3.5 and a small ε₂.", "From 0.91 eV to 2.14 eV, ε₁ is negative for one polarisation and positive for another, and that is the widest of several such stretches. But to count as hyperbolic it has to be larger in size than ε₂ in both, and no such range is 0.05 eV wide. Within that stretch it comes nearest at 1.89 eV, where ε is 7.8 + 23i along a, 7.5 + 23i along b and −5.4 + 16i along c."]}, "run_times": {"this_property": ["r²SCAN single point with independent-particle optics (12 atoms, 384 k-points, 201 bands, k·p interpolation between the k-points): 3.4 min on 4 vCPUs (AMD EPYC)."]}}